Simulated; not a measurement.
{"material": "Pt(001) on ZrO₂(001) (baddeleyite structure)", "family": "metal films on oxides and halides", "design": {"metal": "Pt(001)", "substrate": "ZrO2(001)"}, "interface": "Pt(001) on ZrO₂(001) (baddeleyite structure)", "metal_structure": "fcc", "model": "A clean film on a clean face, at 0 K. It is strained to a common cell with at least six of its atoms to a layer, and never to a smaller one or a multiple of that, even where the two lattices match, so it usually meets the face at many different sites. The work of adhesion is the work to part them, or twice the metal's surface energy if that is less. The contact angle follows from it by the Young–Dupré equation.", "method": "r²SCAN+rVV10 with PAW at 450 eV, in the DFT code. The learned potential PET-MAD searched for the face's reconstruction and the film's placing, and DFT relaxed the lowest that it found, with the ceramic's lower half held and the film's outer layers rigid. There is no dipole correction. Each material's crystal and surface energy, and an insulator's band edges, were calculated once beforehand, and aren't among this design's timed runs.", "check_against_measurements": {"summary": "The work of adhesion was compared with published wetting, mostly read at second hand (Harding 1970, Ogino 1973, Li 1992, Gladkikh 2015, and others). Nearly all is of liquid drops, whose works were divided by 0.78, the median ratio of the liquids' measured tensions to the calculated surface energies. On 46 pairs, changes were 0.73 J/m² off, against 0.84 for predicting none, but changes of substrate alone were no better than predicting none, and Fe, Co and Ni on silica came out about 1 J/m² too low. So the least change is supported only for a change of metal. A single contact angle, fitted to all pairs, does better, at 0.60. Pairs that reacted in the laboratory were left out, though some are allowed here, such as Ti on MgO. The angle was not scored, and the height and the barrier are unchecked. Three pairs that were found later, on Y₂O₃ and BaTiO₃, were missed by 0.4 to 0.6 J/m², and leave those figures nearly as they are. Only 16 of the listed crystals were compared, so the rest are unchecked, as are films of Sb, Bi and compounds.", "properties": {"work of adhesion": {"bar": "missed, with an error in a change of 0.73 J/m² where at most 0.45 was allowed, and 73% of signs right where 80% were needed", "least_change_taken_as_resolved": "0.8 J/m²"}}, "failed": {"a work of adhesion's change between two substrates": "an error in a change of 0.68 J/m², against a bar of 0.45 and 0.60 for predicting no change"}}, "known_limit": "The work to part is the strained film's, while the metal's surface energy is the unstrained one. The contact angle, the cap on the work of adhesion and any interface energy therefore mix the two, and may be biased where the strain changes the film's area by over 5%, as it does in this cell. The size of that bias wasn't calculated.", "work_of_adhesion_J_per_m2": 1.5, "work_to_part_J_per_m2": 1.5, "work_to_part_before_sides_relax_J_per_m2": 1.94, "work_to_part_by_PET_MAD_J_per_m2": 0.99, "given_back_as_sides_relax_J_per_m2": {"film": 0.18, "ceramic": 0.26}, "contact_angle_degrees": 114, "metal_surface_energy_J_per_m2": 2.5, "ceramic_surface_energy_mean_of_both_faces_J_per_m2": 1.85, "first_layer_above_highest_ceramic_atom_angstrom": 1.51, "first_layer_to_nearest_ceramic_atom": {"Pt–O": {"least_angstrom": 2.01, "mean_angstrom": 2.37, "film_atoms": 13, "film_atoms_near_the_least": 9, "near_means_within_angstrom": 0.35}, "Pt–Zr": {"least_angstrom": 2.72, "mean_angstrom": 2.98, "film_atoms": 13, "film_atoms_near_the_least": 10, "near_means_within_angstrom": 0.35}}, "in_the_top_angstrom_of_a_cell_of_the_bare_face": "2 O and 1 Zr", "area_angstrom2": 107.4, "film_principal_strains": [0.0456, 0.0252], "angle_as_laid_between_film_shortest_in_plane_bond_and_face_shortest_repeat_degrees": 34.2, "k_mesh": [3, 3, 1], "electron_barrier_with_HSE06_edges_eV": 1.94, "ceramic_HSE06_gap_on_its_mesh_eV": 5.23, "barrier_range_over_the_middle_atoms_eV": 0.49, "barrier_definition": "The bulk's HSE06 conduction edge, lined up on the electrostatic potential at the slab's middle atoms, less the slab's r²SCAN+rVV10 Fermi level. The range is the span of those atoms' line-ups. That span is between single sites of a thin, relaxed slab, and isn't the mean's error. In 173 test designs the innermost atoms alone moved the mean by at most about 0.25 eV.", "bulk_HSE06_and_r2SCAN_edges_seconds_on_16_CPUs": 103, "crystals": ["ZrO₂ is indexed in P21/c, with a = 5.131 Å, b = 5.232 Å, c = 5.290 Å, β = 99.2°, as DFT relaxed it."], "structure_relaxed_by_PET_MAD": {"cell_angstrom": [[10.261, 0.0, 0.0], [0.0, 10.465, 0.0], [0.0, 0.0, 28.404]], "elements": ["O", "O", "O", "O", "O", "O", "O", "O", "Zr", "Zr", "Zr", "Zr", "Zr", "Zr", "Zr", "Zr", "O", "O", "O", "O", "O", "O", "O", "O", "O", "O", "O", "O", "O", "O", "O", "O", "Zr", "Zr", "Zr", "Zr", "Zr", "Zr", "Zr", "Zr", "O", "O", "O", "O", "O", "O", "O", "O", "O", "O", "O", "O", "O", "O", "O", "O", "Zr", "Zr", "Zr", "Zr", "Zr", "Zr", "Zr", "Zr", "O", "O", "O", "O", "O", "O", "O", "O", "O", "O", "O", "O", "O", "O", "O", "O", "Zr", "Zr", "Zr", "Zr", "Zr", "Zr", "Zr", "Zr", "O", "O", "O", "O", "O", "O", "O", "O", "Pt", "Pt", "Pt", "Pt", "Pt", "Pt", "Pt", "Pt", "Pt", "Pt", "Pt", "Pt", "Pt", "Pt", "Pt", "Pt", "Pt", "Pt", "Pt", "Pt", "Pt", "Pt", "Pt", "Pt", "Pt", "Pt", "Pt", "Pt", "Pt", "Pt", "Pt", "Pt", "Pt", "Pt", "Pt", "Pt", "Pt", "Pt", "Pt", "Pt", "Pt", "Pt", "Pt", "Pt", "Pt", "Pt", "Pt", "Pt", "Pt", "Pt", "Pt", "Pt"], "positions_angstrom": [[1.502, 1.522, 5.5], [1.502, 6.755, 5.5], [6.633, 1.522, 5.5], [6.633, 6.755, 5.5], [3.831, 4.196, 5.853], [3.831, 9.428, 5.853], [8.961, 4.196, 5.853], [8.961, 9.428, 5.853], [0.28, 0.241, 6.418], [0.28, 5.473, 6.418], [5.411, 0.241, 6.418], [5.411, 5.473, 6.418], [2.656, 2.786, 6.655], [2.656, 8.018, 6.655], [7.787, 2.786, 6.655], [7.787, 8.018, 6.655], [4.166, 1.551, 7.164], [4.166, 6.784, 7.164], [9.296, 1.551, 7.164], [9.296, 6.784, 7.164], [1.073, 3.913, 7.59], [1.073, 9.145, 7.59], [6.204, 3.913, 7.59], [6.204, 9.145, 7.59], [1.43, 1.223, 8.071], [1.43, 6.456, 8.071], [6.561, 1.223, 8.071], [6.561, 6.456, 8.071], [3.413, 3.55, 8.598], [3.413, 8.782, 8.598], [8.543, 3.55, 8.598], [8.543, 8.782, 8.598], [5.085, 2.394, 9.004], [5.085, 7.626, 9.004], [10.216, 2.394, 9.004], [10.216, 7.626, 9.004], [2.214, 4.996, 9.369], [2.214, 10.229, 9.369], [7.345, 4.996, 9.369], [7.345, 10.229, 9.369], [3.872, 0.945, 9.763], [3.872, 6.177, 9.763], [9.002, 0.945, 9.763], [9.002, 6.177, 9.763], [0.624, 3.881, 10.402], [0.624, 9.114, 10.402], [5.754, 3.881, 10.402], [5.754, 9.114, 10.402], [1.068, 1.331, 10.741], [1.077, 6.561, 10.746], [6.222, 1.34, 10.705], [6.223, 6.559, 10.722], [2.982, 4.288, 11.284], [2.988, 9.51, 11.254], [8.13, 4.281, 11.25], [8.129, 9.512, 11.258], [4.651, 0.225, 11.636], [4.642, 5.467, 11.666], [9.762, 0.243, 11.683], [9.782, 5.448, 11.672], [1.755, 2.848, 12.046], [1.762, 8.093, 12.052], [6.895, 2.862, 12.037], [6.927, 8.057, 12.028], [3.424, 1.66, 12.418], [3.438, 6.899, 12.445], [8.57, 1.683, 12.483], [8.621, 6.894, 12.494], [0.27, 4.0, 13.018], [0.25, 9.246, 13.045], [5.358, 3.991, 13.008], [5.414, 9.199, 12.938], [0.667, 1.347, 13.502], [0.725, 6.573, 13.538], [5.8, 1.328, 13.36], [5.826, 6.564, 13.438], [2.589, 3.559, 13.956], [2.648, 8.862, 13.866], [7.789, 3.729, 13.863], [7.832, 8.911, 13.866], [4.204, 2.42, 14.301], [4.239, 7.695, 14.316], [9.356, 2.534, 14.385], [9.38, 7.702, 14.384], [1.506, 5.06, 14.731], [1.488, 10.3, 14.681], [6.538, 5.027, 14.692], [6.591, 10.294, 14.534], [3.285, 0.763, 15.038], [3.358, 6.034, 15.12], [8.16, 1.046, 15.122], [8.127, 6.315, 15.158], [5.405, 3.497, 15.526], [5.163, 9.176, 15.432], [-0.106, 4.04, 15.588], [0.505, 8.747, 15.649], [16.99, 4.852, 17.419], [10.75, 5.698, 17.227], [8.336, 7.165, 17.053], [14.662, 6.409, 16.966], [12.248, 8.015, 17.134], [9.673, 9.689, 17.18], [7.323, 11.238, 17.043], [16.3, 8.695, 17.173], [13.451, 10.549, 17.028], [11.23, 12.03, 17.166], [8.988, 3.142, 17.248], [15.259, 12.781, 17.186], [12.93, 3.964, 17.344], [7.084, 2.745, 19.068], [10.987, 3.574, 19.109], [8.696, 5.223, 19.114], [14.939, 4.411, 19.102], [12.653, 6.095, 19.066], [10.196, 7.629, 19.06], [7.819, 9.158, 19.052], [16.418, 6.861, 19.062], [14.13, 8.528, 18.965], [11.792, 10.028, 19.069], [9.373, 11.56, 19.074], [15.754, 10.855, 18.972], [13.368, 12.419, 19.092], [16.922, 4.799, 20.941], [10.607, 5.604, 20.941], [8.239, 7.214, 20.941], [14.554, 6.408, 20.941], [12.186, 8.018, 20.941], [9.818, 9.628, 20.941], [7.45, 11.238, 20.941], [16.132, 8.824, 20.941], [13.764, 10.433, 20.941], [11.396, 12.043, 20.941], [9.028, 3.189, 20.941], [15.343, 12.848, 20.941], [12.975, 3.994, 20.941], [7.055, 2.786, 22.904], [11.002, 3.591, 22.904], [8.634, 5.201, 22.904], [14.948, 4.396, 22.904], [12.58, 6.006, 22.904], [10.212, 7.616, 22.904], [7.844, 9.226, 22.904], [16.527, 6.811, 22.904], [14.159, 8.421, 22.904], [11.791, 10.031, 22.904], [9.423, 11.641, 22.904], [15.738, 10.836, 22.904], [13.37, 12.446, 22.904]]}, "structure_relaxed_by_DFT": {"cell_angstrom": [[10.261, 0.0, 0.0], [0.0, 10.465, 0.0], [0.0, 0.0, 28.404]], "elements": ["O", "O", "O", "O", "O", "O", "O", "O", "Zr", "Zr", "Zr", "Zr", "Zr", "Zr", "Zr", "Zr", "O", "O", "O", "O", "O", "O", "O", "O", "O", "O", "O", "O", "O", "O", "O", "O", "Zr", "Zr", "Zr", "Zr", "Zr", "Zr", "Zr", "Zr", "O", "O", "O", "O", "O", "O", "O", "O", "O", "O", "O", "O", "O", "O", "O", "O", "Zr", "Zr", "Zr", "Zr", "Zr", "Zr", "Zr", "Zr", "O", "O", "O", "O", "O", "O", "O", "O", "O", "O", "O", "O", "O", "O", "O", "O", "Zr", "Zr", "Zr", "Zr", "Zr", "Zr", "Zr", "Zr", "O", "O", "O", "O", "O", "O", "O", "O", "Pt", "Pt", "Pt", "Pt", "Pt", "Pt", "Pt", "Pt", "Pt", "Pt", "Pt", "Pt", "Pt", "Pt", "Pt", "Pt", "Pt", "Pt", "Pt", "Pt", "Pt", "Pt", "Pt", "Pt", "Pt", "Pt", "Pt", "Pt", "Pt", "Pt", "Pt", "Pt", "Pt", "Pt", "Pt", "Pt", "Pt", "Pt", "Pt", "Pt", "Pt", "Pt", "Pt", "Pt", "Pt", "Pt", "Pt", "Pt", "Pt", "Pt", "Pt", "Pt"], "positions_angstrom": [[1.502, 1.522, 5.5], [1.502, 6.755, 5.5], [6.633, 1.522, 5.5], [6.633, 6.755, 5.5], [3.831, 4.196, 5.853], [3.831, 9.428, 5.853], [8.961, 4.196, 5.853], [8.961, 9.428, 5.853], [0.28, 0.241, 6.418], [0.28, 5.473, 6.418], [5.411, 0.241, 6.418], [5.411, 5.473, 6.418], [2.656, 2.786, 6.655], [2.656, 8.018, 6.655], [7.787, 2.786, 6.655], [7.787, 8.018, 6.655], [4.166, 1.551, 7.164], [4.166, 6.784, 7.164], [9.296, 1.551, 7.164], [9.296, 6.784, 7.164], [1.073, 3.913, 7.59], [1.073, 9.145, 7.59], [6.204, 3.913, 7.59], [6.204, 9.145, 7.59], [1.43, 1.223, 8.071], [1.43, 6.456, 8.071], [6.561, 1.223, 8.071], [6.561, 6.456, 8.071], [3.413, 3.55, 8.598], [3.413, 8.782, 8.598], [8.543, 3.55, 8.598], [8.543, 8.782, 8.598], [5.085, 2.394, 9.004], [5.085, 7.626, 9.004], [10.216, 2.394, 9.004], [10.216, 7.626, 9.004], [2.214, 4.996, 9.369], [2.214, 10.229, 9.369], [7.345, 4.996, 9.369], [7.345, 10.229, 9.369], [3.872, 0.945, 9.763], [3.872, 6.177, 9.763], [9.002, 0.945, 9.763], [9.002, 6.177, 9.763], [0.624, 3.881, 10.402], [0.624, 9.114, 10.402], [5.754, 3.881, 10.402], [5.754, 9.114, 10.402], [1.069, 1.333, 10.72], [1.076, 6.563, 10.725], [6.222, 1.341, 10.687], [6.224, 6.564, 10.702], [2.984, 4.297, 11.273], [2.987, 9.52, 11.25], [8.134, 4.282, 11.238], [8.133, 9.512, 11.245], [4.647, 0.236, 11.639], [4.643, 5.474, 11.664], [9.761, 0.246, 11.682], [9.78, 5.454, 11.675], [1.761, 2.848, 12.04], [1.759, 8.094, 12.05], [6.898, 2.864, 12.036], [6.929, 8.062, 12.028], [3.433, 1.682, 12.394], [3.437, 6.914, 12.414], [8.568, 1.682, 12.461], [8.613, 6.902, 12.472], [0.278, 4.012, 12.996], [0.248, 9.261, 13.033], [5.363, 4.007, 12.989], [5.416, 9.222, 12.926], [0.678, 1.365, 13.471], [0.72, 6.584, 13.506], [5.81, 1.354, 13.341], [5.822, 6.58, 13.407], [2.589, 3.557, 13.941], [2.637, 8.85, 13.857], [7.793, 3.724, 13.843], [7.838, 8.925, 13.857], [4.219, 2.445, 14.305], [4.227, 7.694, 14.304], [9.361, 2.533, 14.38], [9.393, 7.724, 14.373], [1.499, 5.053, 14.7], [1.517, 10.33, 14.656], [6.556, 5.041, 14.66], [6.583, 10.302, 14.515], [3.324, 0.75, 14.971], [3.327, 6.049, 15.073], [8.147, 1.051, 15.086], [8.109, 6.352, 15.116], [5.416, 3.546, 15.503], [5.184, 9.141, 15.406], [-0.152, 4.091, 15.518], [0.525, 8.774, 15.62], [17.013, 4.844, 17.367], [10.756, 5.722, 17.192], [8.361, 7.221, 17.038], [14.711, 6.393, 16.963], [12.266, 7.994, 17.098], [9.666, 9.742, 17.128], [7.272, 11.223, 17.035], [16.297, 8.677, 17.164], [13.455, 10.499, 17.011], [11.227, 12.02, 17.116], [8.97, 3.134, 17.184], [15.228, 12.745, 17.14], [12.904, 3.944, 17.272], [7.045, 2.74, 19.007], [10.959, 3.587, 19.031], [8.706, 5.248, 19.042], [14.935, 4.383, 19.016], [12.671, 6.074, 19.008], [10.218, 7.667, 19.002], [7.828, 9.18, 19.012], [16.469, 6.846, 19.024], [14.152, 8.494, 18.922], [11.759, 10.012, 19.01], [9.334, 11.594, 19.021], [15.702, 10.831, 18.935], [13.316, 12.394, 19.022], [16.91, 4.801, 20.832], [10.596, 5.606, 20.832], [8.228, 7.216, 20.832], [14.542, 6.411, 20.832], [12.174, 8.021, 20.832], [9.806, 9.631, 20.832], [7.438, 11.241, 20.832], [16.121, 8.826, 20.832], [13.753, 10.436, 20.832], [11.385, 12.046, 20.832], [9.017, 3.191, 20.832], [15.331, 12.851, 20.832], [12.964, 3.996, 20.832], [7.044, 2.788, 22.795], [10.99, 3.593, 22.795], [8.622, 5.203, 22.795], [14.937, 4.398, 22.795], [12.569, 6.008, 22.795], [10.201, 7.618, 22.795], [7.833, 9.228, 22.795], [16.516, 6.813, 22.795], [14.148, 8.423, 22.795], [11.78, 10.033, 22.795], [9.412, 11.643, 22.795], [15.726, 10.838, 22.795], [13.358, 12.448, 22.795]]}, "run_times": ["search of a film's placings with PET-MAD (148 atoms): 107 s on 16 vCPUs (Intel Xeon).", "r²SCAN+rVV10 relaxation of a slab, 5 runs (52 to 148 atoms): 77 to 689 s each on 16 vCPUs (AMD EPYC).", "r²SCAN+rVV10 levels of a slab (148 atoms): 205 s on 16 vCPUs (AMD EPYC)."]}